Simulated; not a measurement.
{"formula": "Ba2MgAl", "space_group": "Cmcm", "property": "magnetic moments under pressure", "method": {"name": "r²SCAN, from cells of slightly less and more volume with the shape and atoms relaxed, at 0 K", "program": "dft", "known_error": "In our tests of r²SCAN on three strongly magnetic metals, the net moment's fall with pressure was within 12% of the measured one in two of them, but three times too small in YFe₂, and in 29 crystals whose d ln m/d ln V was 1 or more, another meta-GGA found no magnetic order in half, and typically differed by a factor of two in the rest."}, "caution": "The crystal's structure or ground state is in some doubt; see the notes after the results.", "structure": {"cell": {"a": 10.738, "b": 8.782, "c": 6.268}, "sites": [["Ba", "8g", 0.1717, 0.3587, 0.25], ["Mg", "4a", 0, 0, 0], ["Al", "4c", 0, 0.7225, 0.25]], "relaxed_in": "r²SCAN", "starting_structure": "a calculated one from the Alexandria database"}, "values": {"log_moment_slope_with_log_volume": 1.73, "hydrostatic_bulk_modulus_GPa": 22.2}, "ground_state": {"method": "r²SCAN", "program": "dft", "energy_above_hull_meV_per_atom": 3, "magnetic_order": "ferromagnetic"}, "notes_on_the_results": {"notes": ["With 2% less and more volume (steps of 0.02 in ln V), and the shape and atoms relaxed, in the same magnetic order, the pressure changes by +0.46 and −0.43 GPa, which is a bulk modulus of 22.2 GPa. Each 1% of volume changes a by 0.32%, b by 0.30% and c by 0.38%.", "The integral of the spin density's size, which is 0.17 μB per atom, changes by −3.52% when squeezed and by +3.41% when stretched, so d ln m/d ln V is 1.73. The net moment changes by −0.022 and +0.022 μB per formula unit.", "The remaining notes are on the crystal's structure and ground state.", "DFT often gives a metal weak moments that the real one lacks, so this one's may not be real."]}, "run_times": {"this_property": ["r²SCAN relaxation in a fixed cell, 6 runs (8 atoms, 288 k-points, spin-polarised): from 18 s (2 steps) to 27 s (1 step) on 16 vCPUs, summing to 2.2 min."]}}